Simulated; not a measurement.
{"formula": "Ni7GaSb2", "space_group": "I4/mmm", "property": "electric field gradients and quadrupole couplings", "method": {"name": "r²SCAN", "program": "our DFT code", "known_error": "In our tests on 74 crystals, 83 quadrupole couplings of various elements lay typically 10% from the measured ones, and within 25% four times in five, though small ones can be far off."}, "notes": ["The gradients are for atoms at rest. Vzz is the tensor's principal value of largest size. A coupling is the size of eQVzz/h, for the isotope's tabulated quadrupole moment Q (Stone, IAEA, INDC(NDS)-0833, 2021). A site's number counts its element's sites in the structure's order.", "Spin–orbit coupling is left out, which can move the gradients at and beside Sb. In our tests it moved some heavy elements' by next to nothing, and Bi's in Bi₂Se₃ by over half."], "caution": "Some of these results are doubtful; see the notes after them.", "values": {"sites": {"Ni1": {"Vzz_1e21_V_per_m2": -3.1, "asymmetry": 0.0, "isotope": "61Ni", "quadrupole_coupling_size_MHz": 12.2, "highest_NQR_line_MHz": 6.08}, "Ni2": {"Vzz_1e21_V_per_m2": 3.12, "asymmetry": 0.0, "isotope": "61Ni", "quadrupole_coupling_size_MHz": 12.2, "highest_NQR_line_MHz": 6.11}, "Ni3": {"Vzz_1e21_V_per_m2": 2.69, "asymmetry": 0.43, "isotope": "61Ni", "quadrupole_coupling_size_MHz": 10.5, "highest_NQR_line_MHz": 5.43}, "Ga": {"Vzz_1e21_V_per_m2": -1.88, "asymmetry": 0.0, "isotope": "69Ga", "quadrupole_coupling_size_MHz": 7.76, "highest_NQR_line_MHz": 3.88}, "Sb": {"Vzz_1e21_V_per_m2": -10.8, "asymmetry": 0.0, "Vzz_axis": "along c", "isotope": "121Sb", "quadrupole_coupling_size_MHz": 142, "highest_NQR_line_MHz": 42.5}}}, "structure": {"cell": {"a": 3.602, "c": 21.133}, "sites": [["Ni", "2a", 0, 0, 0], ["Ni", "4d", 0, 0.5, 0.25], ["Ni", "8g", 0, 0.5, 0.0804], ["Ga", "2b", 0, 0, 0.5], ["Sb", "4e", 0, 0, 0.1652]], "relaxed_in": "r²SCAN", "starting_structure": "a calculated one from the Alexandria database"}, "ground_state": {"method": "r²SCAN", "program": "our DFT code", "energy_above_hull_meV_per_atom": 79, "magnetic_order": "none"}, "notes_on_the_results": {"notes": ["By Löwdin's projections, Sb's p orbital along the axis of Vzz holds 1.29 electrons, and the two across it 1.18 each on average. These counts move charge from anions to cations, so they compare only between sites with like neighbours, and to about 0.03 electron. In our tests an imbalance of under 0.2 electron followed the gradient poorly.", "The gradient at Ni1, Ni2 and Ni3 is less sure than the known error says. In our repeats of gradients over 0.3 × 10²¹ V/m² that passed our other checks, our DFT code's and VASP's sizes differed by over a quarter at 17 of 48 sites of Ni and 12 of 44 of Ir, against 4% of all others.", "At Ni1, Ni2, Ni3 and Ga, a coarser mesh of k-points may change the gradient by up to a quarter, or by 0.04 × 10²¹ V/m² where it is small."]}, "run_times": {"this_property": ["Our DFT code, r²SCAN single point with electric field gradients (10 atoms, 3,125 k-points): 48 s on 16 vCPUs (Intel Xeon).", "Our DFT code, r²SCAN single point with electric field gradients (10 atoms, 1,323 k-points): 64 s on 4 vCPUs (Intel Xeon).", "Our DFT code, r²SCAN single point (10 atoms, 675 k-points): 50 s on 4 vCPUs (Intel Xeon).", "Together these used 20 vCPU-minutes."]}}